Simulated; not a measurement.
{"formula": "K2AgIrCl6", "space_group": "R-3", "property": "Mössbauer parameters", "of": {"nucleus": "193Ir"}, "method": {"name": "r²SCAN+rVV10", "program": "dft", "known_error": "These runs use's own PAW data, which differ from the ground state's."}, "notes": ["Spin–orbit coupling is left out, which can move the gradients at and beside Ir. In our tests it moved some heavy elements' by next to nothing, and Bi's in Bi₂Se₃ by over half.", "The remaining notes are on the crystal's structure and ground state.", "r²SCAN+rVV10 puts Cu's and Ag's filled d levels too high, so such a compound's gap is typically 1 to 2 eV too narrow, and can close.", "With spin–orbit coupling a gap in r²SCAN+rVV10 is usually too narrow, so it needn't be nearer the real one than the gap without."], "values": {"sites": {"Ir": {"isomer_shift_mm_per_s": -2.12, "quadrupole_splitting_mm_per_s": -0.23, "Vzz_1e21_V_per_m2": -1.52, "asymmetry": 0, "Vzz_axis": "along c"}}}, "structure": {"cell": {"a": 7.136, "c": 16.347}, "sites": [["K", "6c", 0, 0, 0.2496], ["Ag", "3a", 0, 0, 0], ["Ir", "3b", 0, 0, 0.5], ["Cl", "18f", 0.0279, 0.4472, 0.2485]], "relaxed_in": "r²SCAN+rVV10", "starting_structure": "a calculated one from the Alexandria database"}, "ground_state": {"method": "r²SCAN+rVV10", "program": "dft", "energy_above_hull_meV_per_atom": 13, "magnetic_order": "none"}, "notes_on_the_results": {"notes": ["The parameters are for atoms at rest. Velocities are for the γ ray of 73 keV. The splitting has the sign of eQVzz, for the ground level's tabulated quadrupole moment Q of +751 mb (Stone, IAEA, INDC(NDS)-0833, 2021).", "By Löwdin's projections in the DFT code, Ir's d orbitals hold 7.67 electrons, and dxy + dx²−y² − (dxz + dyz)/2 − dz² is −0.04, with z along the axis of Vzz. These counts move charge from anions to cations, so they compare only between sites with like neighbours, and to about 0.03 electron. A positive imbalance makes Vzz more positive, but uneven p orbitals, which aren't counted, often outweigh it.", "The isomer shift is against Ir metal, from the density at the nucleus by a straight line that is fitted to the measured shifts of 7 sites. So few sites make the known error itself unsure, and five of them are complex ions, which we calculated in salts of our own choice."]}, "run_times": {"this_property": ["r²SCAN+rVV10 single point with electric field gradients (10 atoms, 162 k-points): 15 s on 4 vCPUs (Intel Xeon).", "r²SCAN+rVV10 single point (10 atoms, 162 k-points): 42 s on 4 vCPUs (Intel Xeon).", "Together these used 3.8 vCPU-minutes."]}}